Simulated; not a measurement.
{"formula": "Na2Zn2(C2O4)3·2H2O", "space_group": "P2_1/c", "property": "effective masses", "method": {"name": "r²SCAN+rVV10 without spin–orbit coupling or phonons, as the bare bands' conductivity masses, averaged over each edge's carriers at 300 K", "program": "The DFT code and BoltzTraP2 26.3.1"}, "notes": ["A carrier's mass is the harmonic mean over directions.", "The distance to the next band is the least at one k-point, among the states within 0.1 eV of the edge.", "A density-of-states mass gives the effective density of states at 300 K, and can lie under the conductivity mass where a band isn't parabolic.", "Coordinates of k are in the reciprocal axes of the conventional cell.", "The remaining notes are on the crystal's structure and ground state.", "The gap in r²SCAN+rVV10 is typically 20 to 30% too narrow, by our tests."], "caution": "Some of these results are doubtful; see the notes after them.", "structure": {"cell": {"a": 5.868, "b": 15.463, "c": 6.774, "beta": 99.73}, "sites": [["Na", "4e", 0.0292, 0.1852, 0.1883], ["Zn", "4e", 0.2339, 0.0993, 0.789], ["H", "4e", 0.3295, 0.0257, 0.1425], ["H", "4e", 0.4551, 0.1185, 0.1523], ["C", "4e", 0.0063, 0.5374, 0.0761], ["C", "4e", 0.2953, 0.6506, 0.7121], ["C", "4e", 0.4471, 0.7332, 0.7444], ["O", "4e", 0.0813, 0.6626, 0.6694], ["O", "4e", 0.0982, 0.1057, 0.4837], ["O", "4e", 0.1187, 0.5251, 0.2486], ["O", "4e", 0.3144, 0.0856, 0.0932], ["O", "4e", 0.343, 0.2241, 0.7708], ["O", "4e", 0.3537, 0.698, 0.2831], ["O", "4e", 0.4016, 0.5797, 0.7308]], "relaxed_in": "r²SCAN+rVV10", "starting_structure": "a calculated one from the Materials Project"}, "values": {"electron_mass_mₑ": 18, "electron_masses_by_direction_mₑ": {"at 19° from [10−1]": 12, "along b": 17, "at 11° from [101]": 34}, "electron_density_of_states_mass_mₑ": 15, "effective_density_of_conduction_states_at_300_K_per_cm3": 1.5e+21, "conduction_bottom_at": "near k = (0.06, 0, 0.28)", "distance_to_the_next_conduction_band_eV": 0.0, "hole_mass_mₑ": 16, "hole_masses_by_direction_mₑ": {"at 10° from the normal to the bc plane": 7.8, "at 10° from c": 32, "along b": 36}, "hole_density_of_states_mass_mₑ": 14, "effective_density_of_valence_states_at_300_K_per_cm3": 1.3e+21, "valence_top_at": "zone-boundary point k = (0, 0, 0.5)", "distance_to_the_next_valence_band_eV": 0.0}, "ground_state": {"method": "r²SCAN+rVV10", "program": "dft", "energy_above_hull_meV_per_atom": 71, "magnetic_order": "none"}, "notes_on_the_results": {"notes": ["The valence band comes within 0.02 eV of its top at a point near k = (0.06, 0, 0.28) too.", "Two bands meet at the valence top, to within 5 meV."], "on_the_method": {"known_error": "We have no test on bands as narrow as its electrons' and holes', whose masses depend strongly on the functional, and whose real carriers often hop as small polarons."}}, "run_times": {"this_property": ["r²SCAN+rVV10 single point with band energies, 6 runs (56 atoms, 16 k-points): from 9 s (bands at 2 k-points) to 2.1 min (bands at 320 k-points) on 16 vCPUs, summing to 6.7 min.", "BoltzTraP2, band interpolation and Boltzmann transport (56 atoms, 14 bands, 370 irreducible k-points): 5 s on 4 vCPUs (AMD EPYC).", "Together these used 1.8 vCPU-hours."]}}